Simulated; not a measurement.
{"formula": "AsSeS", "space_group": "P2_1", "property": "lattice thermal conductivity", "of": {"temperature_K": 300}, "method": {"name": "the phonons' Boltzmann equation with three-phonon, four-phonon and isotope scattering, and wave-like tunnelling between branches, on forces from r²SCAN+rVV10", "program": "The DFT code, phono3py 4.13 and FourPhonon 1.3, with our own scripts for the force constants", "known_error": "Our test against measurement left out runs that failed such a check."}, "notes": ["Se and S are ordered here on sites with like surroundings, over which a real sample may mix them at random. The conductivity is the ordered model's. Scattering by disorder is left out, so the disordered alloy's may be several times lower, above all where it mixes unlike masses.", "An element's sites are numbered in the order in which the structure lists them.", "Wavevectors q are in the reciprocal axes of the conventional cell.", "The remaining notes are on the crystal's structure and ground state.", "The gap in r²SCAN+rVV10 is typically 20 to 30% too narrow, by our tests."], "caution": "Some of these results are doubtful; see the notes after them.", "values": {"conductivity_W_per_m_K": null}, "structure": {"cell": {"a": 6.556, "b": 7.584, "c": 6.626, "beta": 103.28}, "sites": [["As", "2a", 0.2211, 0, 0.3052], ["As", "2a", 0.2375, 0.5078, 0.1132], ["Se", "2a", 0.1043, 0.4035, 0.6061], ["Se", "2a", 0.3041, 0.6287, 0.7955], ["S", "2a", 0.1144, 0.0592, 0.9633], ["S", "2a", 0.3796, 0.7331, 0.324]], "relaxed_in": "r²SCAN+rVV10", "starting_structure": "a calculated one from the Alexandria database"}, "ground_state": {"method": "r²SCAN+rVV10", "program": "dft", "energy_above_hull_meV_per_atom": 82, "magnetic_order": "none"}, "notes_on_the_results": {"notes": ["The conductivity isn't settled, since much of the heat would pass by tunnelling between modes, which this method overestimates in a crystal of weakly bound layers, chains or molecules.", "The solution itself came to 0.28 W/(m K), as a mean over directions. That and the figures below may be far off, and count as no values. The force constants were fitted to the forces in 142 randomly displaced supercells, with Born charges found by perturbation theory with r²SCAN.", "By direction, the solution came to 0.29 W/(m K) along a, 0.31 along b and 0.24 along c. The lowest isn't settled, since much of it is tunnelling between modes, which this method overestimates across weakly bound layers or chains. The middle principal value, 0.29, may be too high, since 37% of it is tunnelling between modes, which this method overestimates across weakly bound chains or molecules.", "The heat capacity is 1.44 MJ/(m³ K). In displacements as large as classical thermal motion's, the cubic forces are 18% of the harmonic ones. The strongest bonds set that figure, which says little of a loosely held atom. Over all the modes, most of which carry little heat, the phonons' widths are on average 6.2% of their frequencies. Four-phonon collisions make 22% of the scattering of those that carry the heat.", "Half of the heat is carried by phonons below 21 cm⁻¹, and nine tenths below 145, in a spectrum that reaches 368 and whose widest gap runs from 193 to 222. Half is carried by free paths of over 2.8 nm, in modes that hold 1.4% of the heat capacity. Half is carried by phonons that are faster than 1.00 km/s, and half by those that live longer than 3.0 ps. These medians follow whichever modes still carry the heat, so more scattering can raise them.", "By frequency, in steps of 25 cm⁻¹ from zero, the shares of the heat are 58, 18, 4, 5, 2, 5, 1, 2, 0 and 2%, with 4% above 250. By branch, counted from the lowest at each wavevector, the first 6 carry 22, 22, 23, 4, 4 and 2%, and the other 30 together 24%.", "These are the 8 modes with the largest shares of the heat on this mesh of 729 wavevectors, each with its number of equivalent wavevectors, its frequency, speed and lifetime, and their joint share: branch 1 at q = (0, 0, 1/9), ×2, 4 cm⁻¹, 1.9 km/s, 22 ps, 3.3%; branch 3 at q = (1/9, 1/9, 0), ×4, 17 cm⁻¹, 2.1 km/s, 11 ps, 3.3%; branch 3 at q = (1/9, 0, 0), ×2, 15 cm⁻¹, 2.4 km/s, 12 ps, 3.0%; branch 3 at q = (0, 0, 1/9), ×2, 13 cm⁻¹, 2.2 km/s, 11 ps, 2.1%; branch 1 at q = (0, 1/9, 1/9), ×4, 7 cm⁻¹, 1.4 km/s, 16 ps, 2.1%; branch 3 at q = (0, 1/9, 0), ×2, 11 cm⁻¹, 2.2 km/s, 12 ps, 2.0%; branch 3 at q = (0, 1/9, 1/9), ×4, 17 cm⁻¹, 2.0 km/s, 6.0 ps, 1.6%; branch 2 at q = (0, 1/9, 0), ×2, 6 cm⁻¹, 1.2 km/s, 31 ps, 1.6%. The modes nearest Γ also stand for the longer waves that the mesh misses, so their shares, and those of the lowest frequencies, depend on the mesh. The four-phonon rates are sampled at random, so the lifetime and share of a mode that is scattered mostly that way can be far off.", "It would be 21% higher without four-phonon scattering, the same with one isotope of each element, and the same by relaxation times, which treat every collision as resisting the flow. Tunnelling between modes gives 40% of it, or 0.11 W/(m K), which is left out of the shares of the heat above. Our own correction for the longest sound waves, which phono3py's mesh samples poorly, gives 8% of the conductivity. In grains of 100 nm, whose walls scatter every phonon, it is 0.27 W/(m K), or 96% as much. That includes 0.11 W/(m K) of tunnelling, which was calculated again with the walls' scattering added to the modes' widths. Of the heat in those grains, tunnelling aside, half is carried below 23 cm⁻¹ and nine tenths below 147, and the lowest three branches carry 63%. Tunnelling isn't calculated again for the mean values without four-phonon scattering and with one isotope of each element, but is held at 0.11 W/(m K).", "By the fitted force constants, the lowest optical mode at Γ is 29 cm⁻¹, with 60% of its kinetic energy on Se (31% on Se2 and 29% on Se1), 30% on As (16% on As2 and 13% on As1) and 10% on S; and the lowest mode of the waves that double the cell, at q = (0, 0, 1/2), is 12 cm⁻¹, with 50% of its kinetic energy on Se (31% on Se1 and 19% on Se2), 40% on As (25% on As1 and 14% on As2) and 11% on S. Under 40 cm⁻¹ the fit can be off by tens of cm⁻¹, and can hide a weak instability. A mode can be low because its atoms are heavy, so these shares needn't show which atom is held most loosely.", "At 300 K its phonons are strongly damped. Heat then also shifts their frequencies, which is left out, and can change the value by a third or more.", "In its harmonic spectrum, by frozen waves, a mode at Γ or on the zone's boundary is too soft, beside the calculation's noise, to be sure of its frequency or that it's real.", "The remaining notes are on the crystal's structure and ground state.", "The crystal's relaxation moved far from the starting structure."]}, "run_times": {"this_property": ["Drawing of randomly displaced supercells: 2 s on 4 vCPUs (AMD EPYC).", "r²SCAN+rVV10 single point, 146 runs: from 7 s (36 atoms, 9 k-points) to 75 s (48 atoms, 6 k-points) on 16 vCPUs (AMD EPYC), summing to 47 min.", "r²SCAN DFPT permittivity and Born charges with their ground state (12 atoms, 48 k-points, further k-points of its own for the field's response): 50 s on 16 vCPUs (AMD EPYC).", "phono3py and FourPhonon, phonon Boltzmann transport with three-phonon scattering and randomly sampled four-phonon processes, after a fit of force constants to given forces (12 atoms, 729 three-phonon q-points): 8.0 min on 16 vCPUs (AMD EPYC).", "Together these used 15 vCPU-hours."]}}